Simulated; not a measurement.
{"formula": "TiCo2Au", "space_group": "P4/mmm", "property": "relaxed structure and formation energy", "method": {"name": "r²SCAN", "program": "our DFT code", "known_error": "On magnetic metals in our tests, it missed measured formation enthalpies by 0.08 eV per atom and volumes by 2% on average. Its competing phases and elements may have used any of our builds. Put on one zero, their energies agreed within 0.13 meV per atom in nine of ten, but about one magnetic run in fifty ended in another state."}, "notes": ["A learned potential took the relaxation's first steps, and DFT finished it. No distortion of lower symmetry was looked for, except any that an order of spins or orbitals brings, so the crystal may be unstable against one.", "The values with spin–orbit coupling rest on a further run, with no atom moved and the spins started along c. All the others leave it out. In our tests on six compounds, our DFT code and VASP differed by 0.01 eV per atom on average in the coupling's effect on the formation energy.", "The hull is built from a list of measured and predicted phases of these elements, in the same method. Most of those were relaxed by a learned potential and then loosely by DFT, which in a few left the potential's cell as it was.", "In our tests the cohesive energies of 22 transition metals missed by 0.4 eV per atom on average, and a compound carries its elements' errors in proportion.", "The states at the Fermi level are averaged over about 0.1 eV.", "The formation energy is relative to ω-Ti (lower in r²SCAN than its usual form), ferromagnetic fcc Co (lower in r²SCAN than its usual form) and fcc Au.", "Our list of phases has no other structure of this formula, so none was compared.", "r²SCAN puts the magnetic metals Cr, Fe and Co too low in energy beside many of their compounds, so one that has been made can seem unstable, most of all where that element is among its competing phases. In our tests, the formation energies of CoSb, Co₂P, Zr₂Co, HfCo₂, FeGe, FeSi and Cr₃Si lay about 0.1 to 0.2 eV per atom above measured ones, but those of Pt's alloys with Cr or Fe (CrPt₃, FePt, FePt₃ and Fe₃Pt) lay about as far below.", "r²SCAN can give a metal moments that are too large, or that the real one lacks, and can choose the wrong order."], "values": {"formation_energy_eV_per_atom": -0.171, "energy_above_hull_meV_per_atom": 114, "cohesive_energy_eV_per_atom": 4.56, "band_gap_eV": 0.0, "states_at_fermi_level_per_eV_per_atom": 0.36, "unenhanced_sommerfeld_coefficient_mJ_per_K2_per_mol_of_atoms": 0.85, "density_g_per_cm3": 11.43, "volume_Å3_per_atom": 13.17, "magnetic_order": "ferrimagnetic", "kind_of_order_is_decided_in_this_method": true, "net_moment_μB_per_formula_unit": 1.02, "formation_energy_with_spin_orbit_eV_per_atom": -0.201, "band_gap_with_spin_orbit_eV": 0.0, "states_at_fermi_level_with_spin_orbit_per_eV_per_atom": 0.37, "dimensions_of_bonding": 3, "is_polar": false, "nearest_neighbours_Å": {"Co–Au": 2.62, "Ti–Co": 2.62}, "neighbours": {"Ti": "8 Co at 2.62 Å and 4 Au at 2.71 Å [cuboctahedron]", "Co": "4 Ti at 2.62 Å, 4 Au at 2.62 Å and 4 Co at 2.71 Å [cuboctahedron]", "Au": "8 Co at 2.62 Å and 4 Ti at 2.71 Å [cuboctahedron]"}, "shortest_distances_of_other_pairs_Å": {"Ti–Ti": 3.59, "Au–Au": 3.59}, "lowest_mixture_of_other_formulas": [{"formula": "TiAu2", "space_group": "Cmcm", "share_of_atoms": 0.375, "formation_energy_eV_per_atom": -0.489, "structure_is_from": "our own calculations"}, {"formula": "Co", "share_of_atoms": 0.375}, {"formula": "TiCo", "space_group": "Pm-3m", "share_of_atoms": 0.25, "formation_energy_eV_per_atom": -0.408, "structure_is_from": "the Materials Project"}], "energy_above_that_mixture_meV_per_atom": 114}, "structure": {"cell": {"a": 3.831, "c": 3.589}, "sites": [["Ti", "1a", 0, 0, 0], ["Co", "2e", 0, 0.5, 0.5], ["Au", "1c", 0.5, 0.5, 0]], "relaxed_in": "r²SCAN", "before_relaxation": {"source": "a calculated one from the Alexandria database", "space_group": "P4/mmm", "cell": {"a": 3.862, "c": 3.575}, "sites": [["Ti", "1a", 0, 0, 0], ["Co", "2e", 0, 0.5, 0.5], ["Au", "1c", 0.5, 0.5, 0]]}}, "run_times": {"relaxation_and_ground_state": ["The learned potential PET-OMat, first guess at the structure, which DFT may not use (4 atoms): 6 s on 4 vCPUs (AMD EPYC).", "Our DFT code, r²SCAN single point (4 atoms, 180 k-points, spin-polarised): 18 s on 4 vCPUs (Intel Xeon).", "Our DFT code, r²SCAN relaxation (4 atoms, 686 k-points, spin-polarised, 6 steps): 19 s on 4 vCPUs (Intel Xeon).", "Our DFT code, r²SCAN relaxation, 2 runs (spin-polarised): 21 s (4 atoms, 3,744 k-points, 5 steps) and 21 s (8 atoms, 7×7×7 k-mesh, 9 steps) on 16 vCPUs (AMD EPYC).", "Our DFT code, r²SCAN single point, 8 runs (light settings): from 6 s (4 atoms, 800 k-points) to 31 s (8 atoms, 400 k-points, spin-polarised) on 4 vCPUs (Intel Xeon), summing to 2.2 min.", "Our DFT code, r²SCAN single point, 2 runs (8 atoms, spin-polarised): 10 s (432 k-points, light settings) and 19 s (10×10×10 k-mesh) on 16 vCPUs (AMD EPYC).", "Our DFT code, r²SCAN single point with band energies (4 atoms, 3,744 k-points, bands at 356 k-points, spin-polarised): 10 s on 16 vCPUs (AMD EPYC).", "Our DFT code, r²SCAN single point with density of states (4 atoms, 2,662 k-points, spin-polarised): 16 s on 4 vCPUs (AMD EPYC).", "Our DFT code, r²SCAN+SOC single point with density of states (4 atoms, 2,662 k-points): 18 s on 16 vCPUs (AMD EPYC).", "Together these used 39 vCPU-minutes."]}}